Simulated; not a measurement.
{"formula": "NbNiRuGa", "space_group": "I-4m2", "property": "optical response and colour of a metal", "method": {"name": "r²SCAN", "program": "dft", "known_error": "In our tests on 21 metals, its reflectance near 633 nm missed the measured one by 4 percentage points in the median, but by 19 to 28 in copper, TiN and AuAl₂, and in an earlier test by 38 in VN."}, "notes": ["The spectrum is that of independent particles, without local fields or spin–orbit coupling. The free electrons' damping isn't calculated, but taken as 0.1 eV. The transitions between bands are smeared by 0.1 eV, and their lifetimes, which would smooth peaks and dips, are left out.", "A reflectance is a flat surface's at normal incidence, and the colour is that of its mirror reflection in daylight. They and ε are means over polarisations. The film is free-standing and has that mean ε, and the sunlight is AM1.5G. The sphere is far smaller than the wavelength, and a value for a range is a mean over photon energy. The dip is the lowest clear local minimum from 390 to 750 nm, and its place is only rough.", "The lowest plasmon is taken as the first energy at which ε₁ rises through zero with an ε₂ under 2, or under 5 if that zero is sharp. The strongest peak of energy loss can lie far higher. Over 8 eV ε₁ often grazes zero, so the plasmon can be many eV wide, and another zero could have counted. Its energy hasn't been tested against measurement."], "values": {"unscreened_plasma_energy_of_free_electrons_eV": 1.73, "least_unscreened_plasma_energy_over_polarisations_eV": 1.56, "polarisation_of_plasmon_and_onset": "along c", "lowest_plasmon_eV": 16.96, "interband_onset_eV": null, "reflectance_percent": {"450 nm": 53, "550 nm": 60, "633 nm": 59, "650 nm": 59}, "permittivity_at_633_nm": {"ε1": 9.4, "ε2": 34}, "dip_in_reflectance": {"wavelength_nm": 410, "reflectance_percent": 51}, "interband_ε2": {"0.5 eV": 48, "0.75 eV": 44, "1 eV": 28, "1.25 eV": 32, "1.5 eV": 37, "2 eV": 33, "3 eV": 20, "5 eV": 12}, "colour_CIELAB": {"L*": 81, "a*": -3, "b*": 5, "C*": 6}, "sunlight_absorbed_by_an_opaque_piece_percent": 42, "daylight_through_a_10_nm_film_percent": 13, "width_of_hyperbolic_range_eV": 0.0, "absorption_of_a_small_sphere_in_water_um2_per_um3": {"400 to 700 nm": 9.5, "700 to 1350 nm": 2.5}, "mean_interband_ε2_from_800_to_2500_nm": 37}, "structure": {"cell": {"a": 3.938, "c": 7.185}, "sites": [["Nb", "2a", 0, 0, 0], ["Ni", "2c", 0, 0.5, 0.25], ["Ru", "2d", 0, 0.5, 0.75], ["Ga", "2b", 0, 0, 0.5]], "relaxed_in": "r²SCAN", "starting_structure": "a calculated one from the Alexandria database"}, "ground_state": {"method": "r²SCAN", "program": "dft", "energy_above_hull_meV_per_atom": 97, "magnetic_order": "none"}, "notes_on_the_results": {"notes": ["The free electrons' plasma energy is 1.73 eV (1.6 across c and 2.0 along c). The plasmon is given for light polarised along c, where the crystal conducts best. That polarisation's ε₁ first rises through zero at 0.17 eV, but with an ε₂ of 87 that is too damped to count as a plasmon. The lowest zero that is sharp, or has little loss, is the plasmon at 16.96 eV.", "Up to 8 eV, the mean ε₂ of the transitions between bands has local peaks of 49 at 0.6 eV and 41 at 1.6 eV. For light polarised along c, the ε₂ of the transitions between bands is already over 1 at 0.3 eV, the lowest energy that is looked at, so no onset is given. A clear window, in which it stays under 1 just above the plasmon, is looked for only where the plasmon lies under 5 eV.", "At 633 nm, depending on the polarisation, it reflects 58% across c and 61% along c, a contrast of 3 points.", "The absorption of a small sphere of it in water has no strong, clear peak between 0.5 and 5 eV, but rises to 43 μm² per μm³ by 5 eV. The sphere's plasmon needs ε₁ near −3.5 and a small ε₂.", "From 2.25 eV to 2.62 eV, ε₁ is negative for one polarisation and positive for another, and that is the widest of several such stretches. But to count as hyperbolic it has to be larger in size than ε₂ in both, and no such range is 0.05 eV wide. Within that stretch it comes nearest at 2.32 eV, where ε is 2.6 + 32i across c and −2.4 + 30i along c."]}, "run_times": {"this_property": ["r²SCAN single point with independent-particle optics (4 atoms, 1,024 k-points, 64 bands, k·p interpolation between the k-points): 47 s on 4 vCPUs (AMD EPYC)."]}}